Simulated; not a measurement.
{"fragment": "Ti(CH3NCH2)(N(CH3)2)", "formula": "TiC4H11N2", "face": "C49-TiSi₂(021)", "about": "Part of a network of reactions for the thermal atomic layer deposition of TiSi2 on itself. The slab was cut from the crystal at rev-vdW-DF2's lattice (a = 3.537, b = 13.585, c = 3.572 Å), and is 8.6 Å thick, with its lowest 56% of atoms held and Si outermost. In rev-vdW-DF2 it had the lowest surface energy, by only 0.1%, of 34 endings of 9 low-index faces that aren't polar, each in its smallest cell, at chemical potentials midway between those of the film's equilibria with its two neighbouring solids. In rev-vdW-DF2's tests of this slab with Cl, CO and an adatom, a finer k-mesh than the energies' moved an energy of adsorption by up to 0.010 eV (0.7%), a wider cell (where the site was the same) by 0.01 eV (0.8%), and more held layers by 0.04 eV (3.3%), where the percentages are of those energies' mean size. By rev-vdW-DF2's static energies this ending would take up more Si even at the film's Si-poor limit, so a lone fragment here binds to a face that would probably be partly covered. The solid TiSi2 of a cycle's reactions is the usual form, against which this one's static energy is -0.015 eV an atom in rev-vdW-DF2. The film is taken to be this form of the crystal, though it may grow in another, or be amorphous.", "method": "Plane-wave PAW DFT. rev-vdW-DF2 made the structures and vibrations, from starts that learned potentials proposed, and r²SCAN+rVV10, optB88-vdW and RPBE are single points on those structures. optB88-vdW is close kin to rev-vdW-DF2, so their agreement shows little, and RPBE has no dispersion, so it binds large fragments too weakly. A star marks what is adsorbed. Each fragment is alone in its cell on a clean face, where a film that grows is crowded and rough. Energies are electronic, with no zero-point energy unless they say so. The slab is Ti30Si60, with its lowest 50 atoms held, in a cell of 1.36 nm² by 25 Å, with a dipole correction. Its k-mesh is 2×2 shifted for structures and 3×3 for energies, which are extrapolated from a Gaussian smearing of 0.2 eV. Each energy had a search for lower electronic states. rev-vdW-DF2's also tested for a magnet, and the other methods have spin only where it found one. Free molecules and solids were relaxed in rev-vdW-DF2 too, in cells and meshes of their own, and each method has one cutoff for them and the slab. Atoms count as bonded within 1.22 times the sum of their covalent radii plus 0.1 Å, and hollows of different stacking aren't told apart. Wavenumbers are with the slab held still, so by the reduced mass the stretch of a bond to one of its atoms is too low, by up to about half where that atom is much the lighter.", "search": "The learned potential PET-MAD relaxed 112 starts, which were made by docking it at random sites. It then tried 96 changes to the lowest. Another learned potential relaxed 144 more starts. DFT relaxed 5 of the proposed structures.", "known_errors": ["Against 9 binding energies of H, O and small molecules on Ru, Rh and Ir, derived from measurements, the mean absolute error was 0.33 eV (29% of the mean size) in rev-vdW-DF2, 0.49 (43%) in r²SCAN+rVV10, 0.33 (29%) in optB88-vdW and 0.29 (25%) in RPBE. In rev-vdW-DF2, all of them were too strong. RPBE's error is mostly that of NH₃ and two alkanes, which it binds too weakly or not at all. In rev-vdW-DF2, 7 differences between them of over 0.2 eV (0.61 on average) were 25% off, and 100% had the right sign. So rev-vdW-DF2 missed our pass mark (0.2 eV and 25%, with differences under 50% off and 85% right in sign). Trends between faces are barely tested. No measured case had a halogen, a precursor or a large ligand, or was on Mo or a compound.", "In all 26 whole reactions that were checked against tabulated enthalpies (of metal halides, carbonyls and RuO₄), all four methods put the way from the gaseous precursor to the film too far uphill, by a mean 1.6 to 1.9 eV a molecule (47% to 57% of the mean size). Their spread doesn't show this error, and how it's shared among the steps is unknown.", "A random 75 early fragments were searched again, about three times as hard and from another seed. In rev-vdW-DF2 that found a state over 0.1 eV lower (3% of a mean formation energy) in 6 of them, by at most 0.8 eV. The larger ones among them had had about 50 to 65 starts on PET-MAD, where later ones have 112."], "formation_energy_eV": {"reaction": "Ti(solid) + 4 CH4(g) + 2 NH3(g) → Ti(CH3NCH2)(N(CH3)2)* + 5.5 H2(g)", "rev-vdW-DF2": 1.29, "r²SCAN+rVV10": 1.55, "optB88-vdW": 1.18, "RPBE": 3.37, "range": "2.19 eV, 119% of their mean size (0.37 eV without RPBE)", "signs": "agree"}, "in_rev-vdW-DF2": {"bonded": "Ti to 4 Si and 2 Ti; C to 1 Si; N to 1 Si", "bonds_to_the_slab_Å": {"Ti1–Si(s)": [2.56, 2.65, 2.73, 2.89], "Ti1–Ti(s)": [2.86, 2.88], "C2–Si(s)": [1.94], "N14–Si(s)": [1.87]}, "own_bonds_Å": {"Ti1–N5": 1.92, "C2–N5": 1.46, "N5–C6": 1.45, "Ti1–N14": 2.15, "C10–N14": 1.48, "N14–C15": 1.48}, "bader_charge_e": -0.41, "bader_charges_e": {"Ti1": 1.34, "C2": -0.27, "N5": -1.11, "C6": 0.33, "C10": 0.29, "N14": -1.4, "C15": 0.28}, "work_function_eV": {"clean": 4.95, "with_it": 3.98}, "d_band_centre_of_the_bonded_atoms_when_clean_eV": 1.01, "largest_move_of_a_slab_atom_Å": 0.19, "poses_and_their_eV_above_it_on_the_structures_mesh": [["Ti to 4 Si and 2 Ti; C to 1 Si; N to 1 Si", 0.0], ["Ti to 4 Si and 2 Ti; C to 1 Ti; N to 1 Si", 0.04], ["Ti to 3 Si and 2 Ti; C to 1 Si; N to 1 Ti", 0.07], ["Ti to 4 Si and 2 Ti; C to 1 Si; N to 1 Ti; N to 1 Si", 0.11]], "structure_Å": "Ti1 0.00 0.00 0.79; C2 1.90 1.87 2.03; H3 2.97 1.80 2.33; H4 1.42 2.67 2.63; N5 1.22 0.59 2.15; C6 1.62 -0.23 3.29; H7 1.37 0.27 4.24; H8 1.11 -1.20 3.26; H9 2.71 -0.42 3.27; C10 -2.33 1.38 2.24; H11 -2.07 2.25 1.62; H12 -1.75 1.43 3.17; H13 -3.40 1.43 2.47; N14 -2.02 0.12 1.52; C15 -2.36 -1.03 2.37; H16 -3.45 -1.07 2.57; H17 -1.84 -0.95 3.34; H18 -2.06 -1.98 1.89; Si(s) -0.40 -0.45 -1.87; Ti(s) -0.56 2.09 -1.12; Ti(s) 2.12 -0.23 -1.11; Si(s) -2.42 0.07 -0.30; Si(s) 0.42 -2.28 -0.29; Si(s) 1.77 2.18 0.12"}, "run_times": ["a search for a fragment's poses with the learned potential PET-MAD (108 atoms): 1,275 s on 16 vCPUs (AMD EPYC).", "relaxations with a learned potential, and not DFT (108 atoms): 29 s on one shared H100.", "rev-vdW-DF2 relaxation of a slab, 6 runs (90 to 108 atoms): 52 to 339 s each on 16 vCPUs (AMD EPYC, Intel Xeon).", "rev-vdW-DF2 single point on a slab, with a search for lower electronic states, 4 runs (90 to 108 atoms): 31 to 752 s each on 16 vCPUs (AMD EPYC, Intel Xeon).", "r²SCAN+rVV10 single point on a slab, with a search for lower electronic states, 2 runs (90 to 108 atoms): 119 to 153 s each on 16 vCPUs (AMD EPYC).", "optB88-vdW single point on a slab, with a search for lower electronic states, 2 runs (90 to 108 atoms): 33 to 119 s each on 16 vCPUs (AMD EPYC, Intel Xeon).", "RPBE single point on a slab, with a search for lower electronic states, 2 runs (90 to 108 atoms): 43 to 44 s each on 16 vCPUs (AMD EPYC).", "rev-vdW-DF2 force constants of an adsorbate by finite differences in the DFT code, 3 runs (108 atoms): 506 to 712 s each on 16 vCPUs (AMD EPYC, Intel Xeon)."]}